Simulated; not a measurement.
{"formula": "LiScF4", "space_group": "I4_1/a", "property": "lattice thermal conductivity", "of": {"temperature_K": 600}, "method": {"name": "the phonons' Boltzmann equation with three-phonon, four-phonon and isotope scattering, and wave-like tunnelling between branches, on forces from r²SCAN", "program": "The DFT code, phono3py 4.13 and FourPhonon 1.3, with our own scripts for the force constants", "known_error": "In our test of r²SCAN near 300 K on 7 crystals with such strongly damped phonons, it was typically a factor of 1.4 from the measured value, and mostly too low."}, "notes": ["The conductivity is a mean over directions, for the perfect lattice as it is at 0 K, whether or not that survives to this temperature.", "The force constants were fitted to the forces in 118 randomly displaced supercells, with Born charges found by perturbation theory with r²SCAN.", "The strongest bonds set the cubic forces' share, which says little of a loosely held atom.", "The carriers' medians are weighted by the heat that each mode carries, and that of the free path needn't be the product of the other two. These medians follow whichever modes still carry the heat, so more scattering can raise them.", "Branches are counted from the lowest at each wavevector.", "The phonons' mesh has 810 wavevectors, and a listed mode's share of the heat is that of all its equivalent wavevectors together. The modes nearest Γ also stand for the longer waves that the mesh misses, so their shares, and those of the lowest frequencies, depend on the mesh.", "Tunnelling between branches is in the conductivity, and is left out of the shares of the heat and of the medians.", "Wavevectors q are in the reciprocal axes of the conventional cell.", "The remaining notes are on the crystal's structure and ground state.", "The measured crystal that matches it was made under high pressure, and may be only metastable at normal pressure.", "The gap of a halide in r²SCAN is typically 25 to 35% too narrow, by our tests."], "caution": "Some of these results are doubtful; see the notes after them.", "values": {"conductivity_W_per_m_K": 3.0, "conductivity_by_axis_W_per_m_K": {"a": 3.0, "b": 3.0, "c": 3.2}, "isotopically_pure_conductivity_W_per_m_K": 3.0, "conductivity_in_100_nm_grains_W_per_m_K": 2.8, "conductivity_by_axis_within_one_100_nm_grain_W_per_m_K": {"a": 2.7, "b": 2.7, "c": 3.0}, "frequency_below_which_heat_is_carried_in_100_nm_grains_cm-1": {"50%": 93, "90%": 373}, "percent_of_heat_by_the_lowest_three_branches_in_100_nm_grains": 63, "lattice_thermal_diffusivity_mm2_per_s": 0.8, "isochoric_heat_capacity_MJ_per_m3_K": 3.78, "heat_carriers": {"median_free_path_nm": 4.4, "median_speed_km_per_s": 3.1, "median_lifetime_ps": 1.3, "percent_of_heat_capacity_that_carries_half_the_heat": 1.4}, "frequency_below_which_heat_is_carried_cm-1": {"50%": 81, "90%": 355}, "percent_of_heat_by_frequency_cm-1": {"0 to 50": 23, "50 to 100": 35, "100 to 150": 12, "150 to 200": 9, "200 to 250": 5, "250 to 300": 3, "300 to 350": 3, "350 to 400": 3, "400 to 450": 2, "450 to 500": 3, "over 500": 3}, "percent_of_heat_by_branch": {"1": 23, "2": 23, "3": 20, "4": 2, "5": 4, "6": 3, "7 to 36": 24}, "modes_that_carry_the_most_heat": [{"branch": 3, "at": "q = (1/9, 0, 0)", "equivalent_wavevectors": 4, "frequency_cm-1": 51, "speed_km_per_s": 6.6, "lifetime_ps": 6.6, "percent_of_heat": 4.8}, {"branch": 1, "at": "q = (1/9, 0, 0)", "equivalent_wavevectors": 4, "frequency_cm-1": 16, "speed_km_per_s": 3.5, "lifetime_ps": 18, "percent_of_heat": 3.6}, {"branch": 2, "at": "q = (1/9, 0, 1/5)", "equivalent_wavevectors": 8, "frequency_cm-1": 39, "speed_km_per_s": 3.9, "lifetime_ps": 6.7, "percent_of_heat": 2.7}, {"branch": 3, "at": "q = (1/9, 0, 1/5)", "equivalent_wavevectors": 8, "frequency_cm-1": 66, "speed_km_per_s": 6.4, "lifetime_ps": 2.3, "percent_of_heat": 2.5}, {"branch": 2, "at": "q = (1/9, 1/9, 0)", "equivalent_wavevectors": 4, "frequency_cm-1": 39, "speed_km_per_s": 4.5, "lifetime_ps": 8.2, "percent_of_heat": 2.4}, {"branch": 1, "at": "q = (1/9, 0, 1/5)", "equivalent_wavevectors": 8, "frequency_cm-1": 26, "speed_km_per_s": 3.0, "lifetime_ps": 7.2, "percent_of_heat": 1.8}, {"branch": 2, "at": "q = (1/9, 0, 0)", "equivalent_wavevectors": 4, "frequency_cm-1": 24, "speed_km_per_s": 3.2, "lifetime_ps": 9.6, "percent_of_heat": 1.6}, {"branch": 3, "at": "q = (0, 0, 1/5)", "equivalent_wavevectors": 2, "frequency_cm-1": 48, "speed_km_per_s": 7.2, "lifetime_ps": 4.3, "percent_of_heat": 1.6}], "heat_capacity_weighted_anharmonic_linewidth_percent_of_frequency": 7.9, "cubic_forces_at_classical_thermal_displacements_percent_of_harmonic": 24, "four_phonon_percent_of_heat_carrying_phonons_scattering": 14, "tunnelling_percent_of_conductivity": 37}, "structure": {"origin_choice": 2, "cell": {"a": 4.971, "c": 10.05}, "sites": [["Li", "4a", 0, 0.25, 0.125], ["Sc", "4b", 0, 0.25, 0.625], ["F", "16f", 0.1761, 0.0379, 0.7949]], "relaxed_in": "r²SCAN", "starting_structure": "a measured one from the Crystallography Open Database"}, "ground_state": {"method": "r²SCAN", "program": "dft", "energy_above_hull_meV_per_atom": 0, "magnetic_order": "none"}, "notes_on_the_results": {"notes": ["The conductivity would be 11% higher without four-phonon scattering, and unchanged in the relaxation-time approximation.", "Our own correction for the longest sound waves, which phono3py's mesh samples poorly, gives 7% of the conductivity.", "The grains' walls are taken to scatter every phonon. The conductivity in grains includes 1.1 W/(m K) of tunnelling, which was calculated again with the walls' scattering added to the modes' widths. The values by axis within one grain include tunnelling.", "Tunnelling isn't calculated again for the mean values without four-phonon scattering and with one isotope of each element, but is held at 1.1 W/(m K).", "By the fitted force constants, the lowest optical mode at Γ is 156 cm⁻¹, with 100% of its kinetic energy on F; and the lowest mode of the waves that double the cell, at q = (1/2, 0, 1/2), is 68 cm⁻¹, moving the atoms mostly perpendicular to c, with 66% of its kinetic energy on F and 29% on Sc. A mode can be low because its atoms are heavy, so these shares needn't show which atom is held most loosely.", "At 600 K its phonons are strongly damped. Heat then also shifts their frequencies, which is left out, and can change the value by a third or more.", "A separate calculation of its harmonic spectrum, by frozen waves, found no imaginary mode at its own wavevectors."]}, "run_times": {"this_property": ["Drawing of randomly displaced supercells: 2 s on 4 vCPUs (AMD EPYC).", "r²SCAN single point, 38 runs: from 6 s (48 atoms, 12 k-points) to 11 s (60 atoms, 2×2×2 k-mesh) on 16 vCPUs (AMD EPYC), summing to 5.0 min.", "r²SCAN single point, 84 runs: from 8 s (36 atoms, 2×2×2 k-mesh) to 20 s (60 atoms, 6 k-points) on 4 vCPUs (AMD EPYC), summing to 20 min.", "r²SCAN DFPT permittivity and Born charges with their ground state (12 atoms, 75 k-points, further k-points of its own for the field's response): 9 s on 16 vCPUs (AMD EPYC).", "phono3py and FourPhonon, phonon Boltzmann transport with three-phonon scattering and randomly sampled four-phonon processes, after a fit of force constants to given forces (12 atoms, 810 three-phonon q-points): 4.5 min on 16 vCPUs (AMD EPYC).", "Together these used 3.9 vCPU-hours."]}}